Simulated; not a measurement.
{"formula": "Nb2MoRu5B2", "space_group": "P4/mbm", "property": "Bader charges", "method": {"name": "r²SCAN, with Bader's analysis of the density", "program": "our DFT code", "known_error": "In our tests on over 100 crystals, our DFT code's and VASP's mean charges of an element differed by 0.01 e in the median, and by about 0.3 e at most, in perchlorates, where our DFT code's match a calculation with all the electrons."}, "notes": ["Sites are numbered by element in the order of the structure's list, and are given only where an element's atoms differ by 0.05 e or more.", "A Bader charge is not an oxidation state: in a salt it's usually smaller, and in an alloy it also counts how the atoms share the space.", "Our own script averages the atoms' charges, and gives any maximum of the density on a bond between two like atoms of a non-metal or metalloid to those atoms.", "Electrons between the atoms, as in an electride, count as an atom's unless the density has a maximum there."], "values": {"mean_charges_e": {"Nb": 1.33, "Mo": 0.65, "Ru": -0.56, "B": -0.26}, "charges_of_unlike_sites_e": {"Ru1": -0.43, "Ru2": -0.59}, "mean_basin_volumes_Å3": {"Nb": 13.0, "Mo": 13.4, "Ru": 15.4, "B": 7.1}}, "structure": {"cell": {"a": 9.438, "c": 2.937}, "sites": [["Nb", "4g", 0.1772, 0.6772, 0], ["Mo", "2a", 0, 0, 0], ["Ru", "2c", 0, 0.5, 0.5], ["Ru", "8j", 0.071, 0.2192, 0.5], ["B", "4g", 0.379, 0.879, 0]], "relaxed_in": "r²SCAN", "starting_structure": "a calculated one from the Alexandria database"}, "ground_state": {"method": "r²SCAN", "program": "our DFT code", "energy_above_hull_meV_per_atom": 1, "magnetic_order": "none"}, "run_times": {"this_property": ["Our DFT code, r²SCAN single point with Bader charges (20 atoms, 352 k-points): 37 s on 16 vCPUs (Intel Xeon)."]}}